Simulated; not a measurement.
{"formula": "C2H14B2N2", "space_group": "P2_1/c", "property": "relaxed structure and formation energy", "method": {"name": "r²SCAN+rVV10", "program": "dft", "known_error": "On molecular and organic crystals with hydrogen in our tests, none with a Hubbard U, it put 14 formation energies 0.1 eV per atom below their measured enthalpies, and made volumes 5% too small, on average. Its competing phases and elements may have used any of our builds. Put on one zero, their energies agreed within 0.13 meV per atom in nine of ten, but about one magnetic run in fifty ended in another state."}, "notes": ["The hull is built from a list of measured and predicted phases of these elements, in the same method. Most of those were relaxed by a learned potential and then loosely by DFT, which in a few left the potential's cell as it was.", "The formation energy leaves out zero-point energy, which matters with so much hydrogen, and in our tests those of compounds rich in N–H bonds lay 0.06 to 0.19 eV per atom below their measured enthalpies.", "The cohesive energy is relative to free atoms, and not to free molecules.", "An organic compound can lie far above the hull and still keep, since its bonds change only over high barriers.", "The groups are judged by their atoms' distances, and leave out bonds to metals.", "A label such as C1 counts that element's sites, in the structure's order.", "The formation energy is relative to graphite, H₂ molecules, α-rhombohedral B and N₂ molecules.", "Our list of phases has no other structure of this formula, so none was compared.", "In a crystal of molecules, the gap in r²SCAN+rVV10 was typically 35 to 45% narrower than by G₀W₀ in our tests."], "values": {"formation_energy_eV_per_atom": -0.263, "energy_above_hull_meV_per_atom": 149, "cohesive_energy_eV_per_atom": 3.78, "band_gap_eV": 6.4, "gap_is_direct": false, "least_direct_gap_eV": 6.42, "density_g_per_cm3": 0.93, "volume_Å3_per_atom": 7.88, "magnetic_order": "none", "covalent_groups_of_non_metals_per_formula_unit": {"C2H14B2N2": 1}, "dimensions_of_bonding": 0, "is_polar": false, "nearest_neighbours_Å": {"H–N": 1.02, "C–H": 1.09, "H–B": 1.21}, "neighbours": {"C1 and C2": "3 H at 1.09 Å and 1 N at 1.48 Å", "H1, H2, H5, H6, H7 and H11": "1 C at 1.09 Å", "H3, H4, H12, H13 and H14": "1 B at 1.21 to 1.23 Å", "H8, H9 and H10": "1 N at 1.02 to 1.03 Å", "B1": "2 H at 1.21 Å (113° apart) and 2 N at 1.57 and 1.58 Å (N–B–N 109°)", "B2": "3 H (2 at 1.22 and 1 at 1.23 Å) and 1 N at 1.58 Å", "N1": "2 H at 1.02 and 1.03 Å (104° apart), 1 C at 1.48 Å and 1 B at 1.58 Å (C–N–B 113°)", "N2": "1 H at 1.02 Å, 1 C at 1.48 Å and 2 B at 1.57 and 1.58 Å"}, "lowest_mixture_of_other_formulas": [{"formula": "CH4", "space_group": "I-43m", "share_of_atoms": 0.5, "formation_energy_eV_per_atom": -0.258, "structure_is_from": "the Materials Project"}, {"formula": "H2", "space_group": "I4/mmm", "share_of_atoms": 0.3, "formation_energy_eV_per_atom": -0.004, "structure_is_from": "the Materials Project"}, {"formula": "BN", "space_group": "P6_3/mmc", "share_of_atoms": 0.2, "formation_energy_eV_per_atom": -1.409, "structure_is_from": "the Materials Project"}], "energy_above_that_mixture_meV_per_atom": 149}, "measured": ["Measured at 100 K: a = 8.717 Å, b = 8.500 Å, c = 9.043 Å and β = 96.08° (Johnson et al., Journal of the American Chemical Society, 2012; COD 4117563). The relaxed volume is 5.4% smaller. In the measured cell, the relaxed fractional coordinates put every atom but H within 0.07 Å of its measured place, and every H within 0.22 Å. A measured place of H is often rough, above all where it was found with X-rays, which hardly see H and put it too near the atom that it is bonded to.", "Measured: volume 8.33 Å³/atom (100 K, diffraction)."], "structure": {"cell": {"a": 8.562, "b": 8.43, "c": 8.78, "beta": 96.07}, "sites": [["C", "4e", 0.1447, 0.1943, 0.3077], ["C", "4e", 0.2778, 0.6171, 0.3859], ["H", "4e", 0.0555, 0.1878, 0.3869], ["H", "4e", 0.0907, 0.1681, 0.1927], ["H", "4e", 0.0938, 0.6073, 0.923], ["H", "4e", 0.1614, 0.6317, 0.7105], ["H", "4e", 0.1704, 0.6015, 0.4411], ["H", "4e", 0.1964, 0.1877, 0.8095], ["H", "4e", 0.2531, 0.594, 0.2635], ["H", "4e", 0.3206, 0.1012, 0.4588], ["H", "4e", 0.3543, 0.0884, 0.281], ["H", "4e", 0.358, 0.7031, 0.0226], ["H", "4e", 0.3669, 0.5339, 0.4345], ["H", "4e", 0.4085, 0.2066, 0.1023], ["H", "4e", 0.453, 0.0618, 0.6362], ["H", "4e", 0.4769, 0.7156, 0.6994], ["B", "4e", 0.2016, 0.6009, 0.8438], ["B", "4e", 0.4978, 0.6961, 0.8377], ["N", "4e", 0.2674, 0.0746, 0.3515], ["N", "4e", 0.3358, 0.7182, 0.9067]], "relaxed_in": "r²SCAN+rVV10", "before_relaxation": {"source": "a measured one from the Crystallography Open Database", "space_group": "P2_1/c", "cell": {"a": 8.717, "b": 8.5, "c": 9.043, "beta": 96.08}, "sites": [["C", "4e", 0.1453, 0.1901, 0.3093], ["C", "4e", 0.282, 0.6186, 0.3927], ["H", "4e", 0.0669, 0.1856, 0.3793], ["H", "4e", 0.0974, 0.1666, 0.2088], ["H", "4e", 0.1112, 0.6106, 0.9188], ["H", "4e", 0.1682, 0.631, 0.7296], ["H", "4e", 0.1877, 0.6074, 0.4418], ["H", "4e", 0.1906, 0.2043, 0.811], ["H", "4e", 0.2599, 0.5931, 0.2869], ["H", "4e", 0.3084, 0.0959, 0.4428], ["H", "4e", 0.3411, 0.0849, 0.2945], ["H", "4e", 0.3592, 0.7013, 0.0065], ["H", "4e", 0.3611, 0.5468, 0.4387], ["H", "4e", 0.4167, 0.2149, 0.1057], ["H", "4e", 0.4567, 0.074, 0.6381], ["H", "4e", 0.4752, 0.7167, 0.716], ["B", "4e", 0.2049, 0.6024, 0.8472], ["B", "4e", 0.4974, 0.6964, 0.839], ["N", "4e", 0.2678, 0.0729, 0.3529], ["N", "4e", 0.3387, 0.7167, 0.9089]]}}, "notes_on_the_results": {"notes": ["DFT reaches this structure both by itself and after a learned potential has taken the relaxation's first steps. No distortion of lower symmetry was looked for, except any that an order of spins or orbitals brings, so the crystal may be unstable against one.", "Its volume ends 5% smaller than in the measured structure from which it began. The calculation leaves out thermal and zero-point expansion.", "The strongest bonds, judged by their lengths, form separate C₂H₁₄B₂N₂ groups, and the shortest contact between those is H–H at 1.86 Å. Between atoms other than H it is B–N at 3.35 Å.", "The relaxed crystal is itself among the listed phases, and the Materials Project or the COD lists a sample in its space group.", "No moments survive from a start with parallel spins.", "The band gap is indirect, from a point near k = (0.15, 0.09, 0.32) to Γ. At their nearest, the two edges' k-points lie 0.27 Å⁻¹ apart. The least direct gap lies at Γ. Here k is in the reciprocal axes of the conventional cell."]}, "run_times": {"relaxation_and_ground_state": ["The learned potential PET-MAD, first guess at the structure, which DFT may not use (80 atoms): 37 s on 4 vCPUs (AMD EPYC).", "r²SCAN+rVV10 single point, 2 runs (80 atoms, 3×3×3 k-mesh, spin-polarised): 14 to 16 s each on 16 vCPUs (AMD EPYC).", "r²SCAN+rVV10 relaxation, 4 runs (80 atoms): from 14 s (12 k-points, 6 steps) to 43 s (3×3×3 k-mesh, 11 steps) on 16 vCPUs (AMD EPYC), summing to 89 s.", "r²SCAN+rVV10 single point with band energies, 2 runs (80 atoms, 3×3×3 k-mesh): 16 s (bands at 28 k-points) and 22 s (bands at 69 k-points) on 16 vCPUs (AMD EPYC).", "Together these used 44 vCPU-minutes."]}}